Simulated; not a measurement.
{"formula": "Sm2O2S", "space_group": "P-3m1", "property": "band gap under pressure", "method": {"name": "r²SCAN, from cells of slightly less and more volume with the shape and atoms relaxed, at 0 K", "program": "our DFT code", "known_error": "In our tests of r²SCAN on nine mostly stiff crystals without moments, the gap's dE/d ln V was on average 1.0 eV from the measured one and its dE/dP 7 meV per GPa, though a soft crystal's error per GPa can be many times that; none of those tests used our PAW files with 4f in the core."}, "notes": ["With 4f held in the core, the band edges are those of the other electrons, and the real crystal may have a 4f level between them.", "The remaining notes are on the crystal's structure and ground state.", "Sm is calculated as trivalent, with its 4f electrons held in the core, so their moment and levels are left out. Its PAW file is pslibrary's, regenerated with an added f projector that was set by agreement with VASP.", "Sm's empty 4f level may really lie below the conduction band, and narrow the gap.", "The gap in r²SCAN is usually too narrow, unless a real 4f level lies inside it."], "values": {"gap_slope_with_pressure_meV_per_GPa": 18.5, "gap_slope_with_log_volume_eV": -2.25, "least_direct_gap_slope_with_log_volume_eV": -3.37, "hydrostatic_bulk_modulus_GPa": 122}, "structure": {"cell": {"a": 3.9, "c": 6.737}, "sites": [["Sm", "2d", "1/3", "2/3", 0.2816], ["O", "2d", "1/3", "2/3", 0.6289], ["S", "1a", 0, 0, 0]], "relaxed_in": "r²SCAN", "starting_structure": "a measured one from the Crystallography Open Database"}, "ground_state": {"method": "r²SCAN", "program": "our DFT code", "energy_above_hull_meV_per_atom": 0, "band_gap_eV": 3.25, "magnetic_order_without_4f_moments": "none"}, "notes_on_the_results": {"notes": ["With 2% less and more volume (steps of 0.02 in ln V), and the shape and atoms relaxed, the pressure changes by +2.54 and −2.32 GPa, which is a bulk modulus of 122 GPa. Each 1% of volume changes a by 0.32% and c by 0.36%.", "The r²SCAN gap changes by +43 meV when squeezed and by −47 meV when stretched, so dE/d ln V is −2.25 eV and dE/dP is 18.5 meV per GPa.", "The least direct gap changes by +64 meV when squeezed and by −71 meV when stretched, so its dE/d ln V is −3.37 eV and its dE/dP is 27.7 meV per GPa."]}, "run_times": {"this_property": ["Our DFT code, r²SCAN relaxation in a fixed cell, 5 runs (5 atoms, 450 k-points): from 7 s (1 step) to 15 s (4 steps) on 4 vCPUs (AMD EPYC), summing to 57 s.", "Our DFT code, r²SCAN single point with band energies, 3 runs (5 atoms, 144 k-points, bands at 52 k-points): 6 to 8 s each on 4 vCPUs (AMD EPYC), summing to 21 s.", "Together these used 5.2 vCPU-minutes."]}}